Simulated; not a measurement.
{"material": "Im-3m W(110) on I-43m Pd₁₆S₇(110)", "family": "joints between two conductors", "design": {"substrate": "Pd16S7", "film": "W", "fit": 1}, "method": "One abrupt interface between two stoichiometric slabs in vacuum, at 0 K, with the film strained to the substrate. Indices are on the axes of each space group's standard setting. Each crystal was relaxed beforehand in r²SCAN+rVV10 in VASP. The learned potential PET-MAD ranked its faces and endings, and with D3 chose the arrangement, and but for magnetic metals and some other magnets set the film's thinning and inner displacements and each slab's far face, which DFT holds as they are. r²SCAN+rVV10 in our DFT code (PAW, 480 eV, dipole correction) relaxed up to 6 Å on each side of the interface, and the same atoms of each slab alone, for up to three pairs of endings. The values are those of the pair with the highest work of separation less the cost of its two cuts, which is the potential's less what the bare slabs gain in DFT.", "check_against_measurements": {"summary": "The works were compared with published values for 30 pairs. The 6 pairs of solid elements, whose values rest on estimated surface energies, were 0.27 J/m² off (root mean square), but the 24 of a metal on a carbide, nitride or boride, mostly measured as liquid drops and then raised by 28% (the median by which the solid metals' calculated surface energies exceed their liquids' measured surface tensions), were 1.3 J/m² too high on average, and their differences hardly beat predicting none (1.15 against 1.26 J/m²). The work functions of 41 faces, nearly all of elements, were 0.31 eV off, and 0.11 eV too low on average. Works between other compounds, and the distance, are unchecked. About a fifth of the library was added after this comparison: most of its magnets, ordered alloys and semimetals, every crystal of over 24 atoms, and those with Pr, Nd or a noble gas.", "properties": {"work of separation": {"bar": "missed, with an error in a change of 1.18 J/m², against a bar of 0.45 and 1.44 for predicting no change", "least_change_taken_as_resolved": "1.45 J/m²"}, "contact potential": {"bar": "missed, with an error in a change of 0.41 eV, against a bar of 0.30 and 0.82 for predicting no change", "least_change_taken_as_resolved": "0.45 eV"}}}, "warnings": ["Nothing tests how far the two crystals would react in time, or whether this interface could be grown. Other faces, endings or oxygen contents can give very different values."], "caution": "Some of these results are doubtful; see the notes after them.", "substrate": {"formula": "Pd16S7", "space_group": "I-43m", "lattice_lengths_A": [8.956, 8.956, 8.956], "face": "(110)", "cells_in_the_ending": 1, "outer_planes_before_relaxing": "Pd₃, PdS at 0.6 Å, Pd₂ at 1.1 Å, S₂ at 1.7 Å", "on_the_relaxed_bare_face": "each element's outermost atom lies at a depth of 0.0 Å for Pd and 0.4 Å for S", "bare_work_function_eV": 4.8}, "film": {"formula": "W", "space_group": "Im-3m", "lattice_lengths_A": [3.159, 3.159, 3.159], "face": "(110)", "cells_in_the_ending": 1, "outer_planes_before_relaxing": "W, W at 2.2 Å", "note": "The lattice lengths are the unstrained crystal's, and the bare levels the strained film's.", "bare_work_function_eV": 4.98}, "fit": "8 cells of W(110) on 1 of Pd₁₆S₇(110), with [1-1-2] along [1-1-1], in 56.7 Å² and 94 atoms; the film is strained by +0.2% and +0.2% in the plane and −0.1% along its normal", "values": {"work_of_separation_J_per_m2": 4.28, "shortest_distance_across_A": 2.47, "contact_potential_eV": 0.18}, "standard_errors": {}, "definitions": {"work_of_separation_J_per_m2": "The energy to part the interface into two relaxed slabs, with the film still strained.", "shortest_distance_across_A": "The shortest distance between an atom of the substrate and one of the film.", "contact_potential_eV": "The film's work function less the substrate's, on the bare faces that join."}, "search": ["the learned potential PET-MAD, with D3's dispersion, relaxed 32 placings of 2 pairs of endings, and has a work of separation of 4.40 J/m² for this one", "Pd₁₆S₇ ends, before relaxing and in one cell of its face, in Pd₃, PdS at 0.6 Å, Pd₂ at 1.1 Å, S₂ at 1.7 Å"], "other_endings": ["in the same DFT with Pd₁₆S₇ ending in Pd₄S₃, Pd₃ at 1.5 Å, PdS at 2.1 Å, Pd₂ at 2.6 Å, which ranks 0.25 J/m² behind: contact potential −0.44 eV and work of separation 4.04 J/m², with a bare work function of 5.42 eV for Pd₁₆S₇ and W–S nearest across (its joined cell's furthest atom, of S, moved 0.89 Å; less sure, for the start of a reaction or of mixing)"], "bonding": "shortest distance across 2.47 Å (W–S, the film's atom first); contacts within 1.17 times their covalent radii and 0.7 Å of both atoms' shortest: W–S 5.3 per nm² at 2.47–2.86 Å, W–Pd 37.0 per nm² at 2.51–3.19 Å", "structure": {"cell_A": [[7.756, 0.0, 0.0], [-2.585, 7.313, 0.0], [0.0, 0.0, 38.4]], "symbols": "Pd Pd Pd Pd S S S Pd Pd Pd S Pd Pd Pd S S Pd Pd Pd S Pd Pd Pd Pd Pd Pd Pd S S S Pd Pd Pd S Pd Pd Pd S S Pd Pd Pd S Pd Pd Pd W W W W W W W W W W W W W W W W W W W W W W W W W W W W W W W W W W W W W W W W W W W W W W W W", "substrate_atoms": 46, "positions_from_the_learned_potential_A": [[6.0, 0.08, 7.56], [-1.92, 5.69, 7.56], [1.34, 5.61, 7.4], [4.84, 3.13, 7.4], [2.66, 3.76, 7.19], [-0.24, 7.3, 7.25], [6.96, 2.21, 7.25], [0.66, 0.94, 8.73], [-0.4, 3.87, 8.81], [3.78, 0.91, 8.81], [4.37, 6.18, 9.28], [2.2, 3.11, 9.34], [2.19, 5.79, 9.96], [4.73, 3.99, 9.96], [5.13, 1.8, 10.43], [-0.01, 5.43, 10.43], [2.16, 0.3, 10.97], [-0.43, 2.13, 10.97], [4.74, 6.71, 11.48], [1.77, 2.51, 11.58], [-1.32, 4.56, 12.05], [4.74, 0.27, 12.05], [3.19, 4.5, 12.15], [0.76, 3.67, 13.6], [3.18, 1.96, 13.55], [6.48, 1.84, 13.58], [-0.4, 6.65, 13.54], [5.16, 7.26, 13.71], [4.96, 3.61, 13.56], [1.83, 5.92, 13.61], [3.18, 4.65, 15.46], [4.85, 0.29, 15.17], [-1.46, 4.58, 15.17], [1.85, 2.8, 15.55], [4.76, 6.77, 15.94], [-0.29, 2.26, 16.14], [2.28, 0.62, 15.89], [0.07, 5.71, 16.43], [5.28, 2.03, 16.58], [4.29, 3.77, 17.85], [1.92, 5.36, 17.91], [1.69, 2.55, 18.05], [4.27, 6.28, 18.24], [4.11, 0.79, 18.07], [-0.75, 4.18, 18.08], [-1.1, 6.98, 18.2], [6.75, 1.49, 31.21], [0.28, 0.58, 29.06], [6.74, 1.49, 26.84], [0.27, 0.58, 24.61], [6.72, 1.5, 22.39], [0.22, 0.65, 20.23], [-1.01, 4.23, 31.21], [0.28, 3.32, 29.06], [-1.02, 4.24, 26.84], [0.28, 3.32, 24.61], [-1.02, 4.24, 22.38], [0.28, 3.3, 20.24], [4.16, 0.57, 31.21], [2.86, 6.98, 29.06], [4.15, 0.58, 26.84], [2.86, 6.98, 24.6], [4.16, 0.58, 22.38], [2.89, 6.97, 20.12], [4.16, 3.32, 31.21], [5.45, 2.41, 29.06], [4.15, 3.32, 26.84], [5.45, 2.41, 24.6], [4.17, 3.32, 22.36], [5.46, 2.41, 20.11], [4.16, 6.06, 31.21], [5.45, 5.15, 29.06], [4.15, 6.06, 26.84], [5.45, 5.15, 24.6], [4.16, 6.06, 22.37], [5.42, 5.16, 20.1], [-1.01, 6.97, 31.21], [0.28, 6.06, 29.06], [-1.02, 6.98, 26.84], [0.28, 6.06, 24.61], [-1.02, 6.97, 22.36], [0.32, 6.03, 20.19], [1.57, 2.4, 31.21], [2.86, 1.49, 29.06], [1.57, 2.41, 26.84], [2.86, 1.49, 24.6], [1.58, 2.41, 22.4], [2.85, 1.48, 20.22], [1.57, 5.14, 31.21], [2.86, 4.23, 29.06], [1.57, 5.15, 26.84], [2.87, 4.24, 24.6], [1.58, 5.15, 22.37], [2.87, 4.18, 20.17]], "relaxed_positions_A": [[6.0, 0.08, 7.56], [-1.92, 5.69, 7.56], [1.34, 5.61, 7.4], [4.84, 3.13, 7.4], [2.66, 3.76, 7.19], [-0.24, 7.3, 7.25], [6.96, 2.21, 7.25], [0.66, 0.94, 8.73], [-0.4, 3.87, 8.81], [3.78, 0.91, 8.81], [4.37, 6.18, 9.28], [2.2, 3.11, 9.34], [2.19, 5.79, 9.96], [4.73, 3.99, 9.96], [5.13, 1.8, 10.43], [-0.01, 5.43, 10.43], [2.16, 0.3, 10.97], [-0.43, 2.13, 10.97], [4.74, 6.71, 11.48], [1.77, 2.51, 11.58], [-1.32, 4.56, 12.05], [4.74, 0.27, 12.05], [3.19, 4.5, 12.15], [0.81, 3.69, 13.64], [3.17, 1.99, 13.54], [6.49, 1.86, 13.57], [-0.38, 6.64, 13.54], [5.18, 7.27, 13.69], [4.96, 3.61, 13.55], [1.84, 5.94, 13.61], [3.19, 4.63, 15.33], [4.85, 0.32, 15.14], [-1.46, 4.57, 15.14], [1.84, 2.76, 15.61], [4.78, 6.78, 15.89], [-0.31, 2.25, 16.19], [2.3, 0.58, 15.9], [0.09, 5.67, 16.4], [5.26, 2.05, 16.57], [4.31, 3.8, 17.85], [1.95, 5.45, 17.87], [1.72, 2.62, 18.07], [4.24, 6.24, 18.23], [4.09, 0.83, 18.09], [-0.73, 4.21, 18.09], [-1.12, 7.02, 18.23], [6.73, 1.49, 31.21], [0.27, 0.58, 29.06], [6.73, 1.5, 26.84], [0.26, 0.58, 24.61], [6.71, 1.5, 22.39], [0.21, 0.68, 20.19], [-1.02, 4.24, 31.21], [0.27, 3.33, 29.06], [-1.03, 4.24, 26.84], [0.26, 3.33, 24.61], [-1.04, 4.24, 22.38], [0.24, 3.31, 20.23], [4.15, 0.58, 31.21], [2.85, 6.98, 29.06], [4.14, 0.58, 26.84], [2.85, 6.98, 24.61], [4.14, 0.58, 22.38], [2.87, 6.97, 20.15], [4.15, 3.32, 31.21], [5.44, 2.41, 29.06], [4.14, 3.33, 26.84], [5.43, 2.41, 24.61], [4.15, 3.32, 22.35], [5.44, 2.41, 20.11], [4.15, 6.06, 31.21], [5.44, 5.15, 29.06], [4.14, 6.07, 26.84], [5.43, 5.15, 24.61], [4.14, 6.06, 22.37], [5.43, 5.16, 20.12], [-1.02, 6.98, 31.21], [0.27, 6.07, 29.06], [-1.03, 6.98, 26.84], [0.26, 6.07, 24.61], [-1.04, 6.98, 22.36], [0.31, 6.03, 20.17], [1.56, 2.41, 31.21], [2.85, 1.5, 29.06], [1.56, 2.41, 26.84], [2.85, 1.5, 24.61], [1.56, 2.41, 22.39], [2.83, 1.47, 20.2], [1.56, 5.15, 31.21], [2.85, 4.24, 29.06], [1.56, 5.15, 26.84], [2.85, 4.24, 24.61], [1.57, 5.16, 22.38], [2.82, 4.18, 20.14]], "largest_force_eV_per_A": 0.058}, "notes_on_the_results": {"warnings": ["The joined cell has rearranged, moving an atom of Pd in Pd₁₆S₇ by 1.5 Å, and another search could end elsewhere.", "Alone, the slab of Pd₁₆S₇ has rearranged, moving an atom of Pd by 1.7 Å, much as in the joined cell. Its bare levels are that slab's, and the work is measured against it."]}, "run_times": ["structure search with the learned potential PET-MAD and D3 (94 atoms): 133 s on 16 vCPUs (AMD EPYC).", "r²SCAN+rVV10 relaxation of a slab in our DFT code, 5 runs (46 to 94 atoms): 36 to 215 s each on 16 vCPUs (AMD EPYC, Intel Xeon).", "r²SCAN+rVV10 single point of a slab in our DFT code, 5 runs (46 to 94 atoms): 30 to 243 s each on 16 vCPUs (AMD EPYC)."]}